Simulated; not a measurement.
{"formula": "Ca2(SO3)(SO4)", "space_group": "P-1", "property": "refractive index and optical absorption", "method": {"name": "r²SCAN by independent particles, moved to HSE06's gap, without excitons, local fields, phonons or spin–orbit coupling", "program": "dft", "known_error": "In our tests on 54 crystals with direct gaps over 1.2 eV, it missed the refractive index measured below the gap by 3% on average, while Abbe numbers were about a quarter too high, and absorption near the edge was often only half the measured."}, "notes": ["The onsets share the error of HSE06's gap. In our tests on 19 crystals other than halides to which it gave over 6 eV, HSE06 missed the measured gap, mostly an edge of absorption, by 0.65 eV on average, and was usually too narrow.", "Coordinates of k are in the reciprocal axes of the conventional cell.", "The remaining notes are on the crystal's structure and ground state.", "The gap in r²SCAN is typically 20 to 30% too narrow, by our tests."], "structure": {"cell": {"a": 5.209, "b": 6.384, "c": 9.373, "alpha": 106.23, "beta": 96.15, "gamma": 102.79}, "sites": [["Ca", "2i", 0.16, 0.283, 0.4859], ["Ca", "2i", 0.1777, 0.2733, 0.9515], ["S", "2i", 0.3313, 0.773, 0.8159], ["S", "2i", 0.3492, 0.7367, 0.3063], ["O", "2i", 0.1266, 0.8808, 0.897], ["O", "2i", 0.1614, 0.6211, 0.6618], ["O", "2i", 0.181, 0.6123, 0.1568], ["O", "2i", 0.2103, 0.9045, 0.3854], ["O", "2i", 0.3786, 0.5841, 0.3972], ["O", "2i", 0.3948, 0.6117, 0.8994], ["O", "2i", 0.3761, 0.1563, 0.7067]], "relaxed_in": "r²SCAN", "starting_structure": "a calculated one from the Alexandria database"}, "values": {"refractive_index_at_long_wavelengths": 1.68, "electronic_permittivity": 2.82, "refractive_index_at_589_nm": 1.69, "refractive_index_at_589_nm_by_polarisation": {"at 49° from a": 1.65, "at 42° from c": 1.7, "at 43° from a": 1.73}, "birefringence_at_long_wavelengths": 0.077, "birefringence_at_589_nm": 0.081, "abbe_number": 61, "onset_of_direct_absorption_at_1_per_μm_eV": 6.45, "onset_above_band_gap_eV": 0.08, "onset_of_direct_absorption_at_10_per_μm_eV": 6.66, "direct_absorption_at_589_nm_per_μm": 0, "efficiency_of_an_ideal_solar_cell_0.5_μm_thick_by_direct_absorption_percent": 0.0}, "ground_state": {"method": "r²SCAN", "program": "dft", "energy_above_hull_meV_per_atom": 96, "magnetic_order": "none"}, "notes_on_the_results": {"notes": ["Every transition is moved up by 1.14 eV, which makes the least direct gap 6.42 eV, as in HSE06. The band gap in HSE06 is 6.37 eV, and without phonons nothing is absorbed between the two.", "The transition across r²SCAN's least direct gap, at the zone-boundary point k = (0.5, 0, 0), is weak: its Kane energy 2|p|²/m is 0.42 eV, as a mean over polarisations. The first transition at that point whose mean Kane energy is 1 eV or more lies 1.53 eV higher.", "Some polarisation reaches 1 per μm at 6.42 eV, and at 6.81 eV all of them do, a spread of 0.39 eV. The first polarisation lies at 16° from a and the last at 27° from b, 88° apart.", "Up to 13 eV, the mean ε₂, smoothed by 0.1 eV, has peaks of 0.72 at 6.8 eV, 2.8 at 9.9 eV and 3.3 at 11.0 eV."]}, "run_times": {"this_property": ["HSE06 single point with band energies (22 atoms, 24 k-points, bands at 6 k-points): 20 s on 16 vCPUs (AMD EPYC).", "r²SCAN single point with independent-particle optics (22 atoms, 72 k-points, 158 bands, k·p interpolation between the k-points): 35 s on 16 vCPUs (AMD EPYC).", "r²SCAN single point with independent-particle optics (22 atoms, 72 k-points, 1 k-point for the optics, 61 empty bands): 15 s on 16 vCPUs (AMD EPYC).", "Together these used 19 vCPU-minutes."]}}